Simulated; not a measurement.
{"formula": "ZnAlON", "space_group": "Pca2_1", "property": "effective masses", "method": {"name": "r²SCAN without spin–orbit coupling or phonons, as the bare bands' conductivity masses, averaged over each edge's carriers at 300 K", "program": "The DFT code and BoltzTraP2 26.3.1", "known_error": "In our tests against HSE06 with spin–orbit coupling, r²SCAN's mean masses were 8% off for the electrons of 12 semiconductors and 13% off for the holes of nine, which were mostly too light."}, "notes": ["A carrier's mass is the harmonic mean over directions.", "The distance to the next band is the least at one k-point, among the states within 0.1 eV of the edge.", "Coordinates of k are in the reciprocal axes of the conventional cell.", "The remaining notes are on the crystal's structure and ground state.", "The gap in r²SCAN is typically 20 to 30% too narrow, by our tests."], "values": {"electron_mass_mₑ": 0.29, "electron_masses_by_direction_mₑ": {"along c": 0.27, "along a": 0.27, "along b": 0.34}, "electron_density_of_states_mass_mₑ": 0.28, "effective_density_of_conduction_states_at_300_K_per_cm3": 3.8e+18, "conduction_bottom_at": "Γ", "distance_to_the_next_conduction_band_eV": 1.97, "hole_mass_mₑ": 2.1, "hole_masses_by_direction_mₑ": {"along a": 1.3, "along c": 1.5, "along b": 42}, "hole_density_of_states_mass_mₑ": 4.9, "effective_density_of_valence_states_at_300_K_per_cm3": 2.7e+20, "valence_top_at": "near k = (0.07, 0.03, 0.02)", "distance_to_the_next_valence_band_eV": 0.0}, "structure": {"cell": {"a": 5.38, "b": 7.073, "c": 5.049}, "sites": [["Zn", "4a", 0.1588, 0.0651, 0], ["Al", "4a", 0.0774, 0.6168, 0.1065], ["O", "4a", 0.1296, 0.5533, 0.7621], ["N", "4a", 0.0265, 0.1465, 0.6612]], "relaxed_in": "r²SCAN", "starting_structure": "a calculated one from the Open Quantum Materials Database"}, "ground_state": {"method": "r²SCAN", "program": "dft", "energy_above_hull_meV_per_atom": 65, "magnetic_order": "none"}, "notes_on_the_results": {"notes": ["The remaining notes are on the crystal's structure and ground state.", "The crystal lies 65 meV per atom above another structure of this formula, one from OQMD in space group Pmc2_1."]}, "run_times": {"this_property": ["r²SCAN single point with band energies, 2 runs (16 atoms, 54 k-points): 12 s (bands at 1 k-point) and 19 s (bands at 60 k-points) on 4 vCPUs (AMD EPYC).", "r²SCAN single point with band energies, 5 runs (16 atoms, 54 k-points): from 12 s (bands at 163 k-points) to 20 s (bands at 320 k-points) on 16 vCPUs (AMD EPYC), summing to 79 s.", "BoltzTraP2, band interpolation and Boltzmann transport (16 atoms, 3 bands, 674 irreducible k-points): 38 s on 4 vCPUs (Intel Xeon).", "Together these used 26 vCPU-minutes."]}}